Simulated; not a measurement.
{"formula": "CsRbTcO4", "space_group": "P2_1/m", "property": "effective masses", "method": {"name": "r²SCAN without spin–orbit coupling or phonons, as the bare bands' conductivity masses, averaged over each edge's carriers at 300 K", "program": "The DFT code and BoltzTraP2 26.3.1"}, "notes": ["A carrier's mass is the harmonic mean over directions.", "The distance to the next band is the least at one k-point, among the states within 0.1 eV of the edge.", "The masses are averaged over magnetic domains.", "The moments are held in their order, which a real crystal may have lost at 300 K. Another order, even of nearly the same energy, can halve or double a heavy mass.", "Values are capped at 50 mₑ. A heavier mass is only rough, and the interpolation's noise can make it far too light.", "The remaining notes are on the crystal's structure and ground state.", "r²SCAN can choose the wrong magnetic order, or give one to a crystal that really has none."], "caution": "Some of these results are doubtful; see the notes after them.", "structure": {"cell": {"a": 5.878, "b": 6.316, "c": 8.353, "beta": 106.58}, "sites": [["Cs", "2e", 0.1492, 0.25, 0.1218], ["Rb", "2e", 0.7971, 0.25, 0.4876], ["Tc", "2e", 0.3962, 0.25, 0.7398], ["O", "2e", 0.318, 0.25, 0.516], ["O", "2e", 0.7082, 0.25, 0.8043], ["O", "4f", 0.2594, 0.0268, 0.7999]], "relaxed_in": "r²SCAN", "starting_structure": "a calculated one from the Alexandria database"}, "values": {"electron_mass_mₑ": "over 50", "electron_masses_by_direction_mₑ": {"along c": "over 50", "along b": "over 50", "normal to the bc plane": "over 50"}, "electron_density_of_states_mass_mₑ": 20, "effective_density_of_conduction_states_at_300_K_per_cm3": 2.2e+21, "distance_to_the_next_conduction_band_of_its_spin_eV": 0.02, "hole_mass_mₑ": "over 50", "hole_masses_by_direction_mₑ": {"at 24° from [101]": "over 50", "along b": "over 50", "at 3° from [10−1]": "over 50"}, "hole_density_of_states_mass_mₑ": 18, "effective_density_of_valence_states_at_300_K_per_cm3": 2e+21, "distance_to_the_next_valence_band_of_its_spin_eV": 0.0}, "ground_state": {"method": "r²SCAN", "program": "dft", "energy_above_hull_meV_per_atom": 25, "magnetic_order": "antiferromagnetic", "kind_of_order_is_decided_in_this_method": false}, "notes_on_the_results": {"notes": ["Electrons: 71 mₑ along c, 130 along b and 180 normal to the bc plane, with a harmonic mean of 110. Their density-of-states mass, with all bands and valleys, is 19.7 mₑ. At the edge's own wavevector, the next band of its spin lies 0.05 eV higher. Among the states within 0.1 eV of the edge, that vertical distance falls to about 0.02 eV.", "Holes: 82 mₑ at 24° from [101], 84 along b and 120 at 3° from [10−1], with a harmonic mean of 92. Their density-of-states mass, with all bands and valleys, is 18.4 mₑ. At the edge's own wavevector, the next band of its spin lies 0.05 eV lower. Among the states within 0.1 eV of the edge, that vertical distance falls to zero.", "The gap of these bands, 0.43 eV, is well under HSE06's, 1.83, but HSE06 can overstate the gaps of such compounds, so either may be the nearer.", "The real crystal may be a metal, without these band edges.", "The magnetic cell is twice as large as the crystal's primitive cell. That folds the bands, so the next band can be the same one, brought from another wavevector.", "A check of the slopes at some points suggests that the interpolation makes the holes about 10% too heavy.", "The remaining notes are on the crystal's structure and ground state.", "The magnetic order is undecided, since the lowest states are too close to rank with confidence.", "The gap depends on the order: in r²SCAN and on the same k-points, another state, with a net moment of 1.0 μB per formula unit, has a gap that is 0.14 eV narrower.", "Without a U, the gap in r²SCAN of a compound with moments on an open d shell can be several times too narrow."], "on_the_method": {"known_error": "We have no test on magnets or on bands as narrow as its electrons' and holes', whose masses depend strongly on the functional, and whose real carriers often hop as small polarons."}}, "run_times": {"this_property": ["r²SCAN single point with band energies, 5 runs (28 atoms, 75 k-points, spin-polarised): from 22 s (bands at 50 k-points) to 5.8 min (bands at 320 k-points) on 16 vCPUs, summing to 12 min.", "BoltzTraP2, band interpolation and Boltzmann transport (28 atoms, 12 bands, 50 irreducible k-points): 3 s on 4 vCPUs (AMD EPYC).", "Together these used 3.1 vCPU-hours."]}}